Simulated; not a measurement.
{"what": "The least recoil energy that knocks Cl off a surface, as in sputtering and in the ion step of plasma atomic layer etching", "surface": "aminated monoclinic HfO₂(001), with 3.8 bridging NH₂ and 3.8 bridging OH per nm², then modified (added HCl: 1 in the cell, or 0.9 per nm²)", "kick": "It's given to the Cl atom, along the outward normal.", "series": "Other records change the material, its ending, the modifier, its coverage, the kicked atoms or the angle.", "method": "Born–Oppenheimer molecular dynamics in plane-wave PAW DFT, with r²SCAN in VASP, a cutoff of 400 eV and no dipole correction. It has Γ alone, Gaussian smearing of 0.08 eV, whose free energy it follows, and the PAW files Cl, H, Hf_pv, N and O.", "search": "The kicked atoms are given one common velocity, and the rest start still, at 0 K. Velocity Verlet moves them on VASP's forces, with no thermostat and a time step that keeps each move under about 0.1 Å. As bonds stretch, the electrons are solved again from spin-polarised starts, and a lower state is taken. A trial near the threshold then goes back to about where that state became the lower. The energy that it still gains is added to the outward motion of the kicked atoms and their ligands. A trial ends once the leading atom has turned back, or has come clear, with whatever it carries, by 2.5 Å more than the covalent radii's sum and at least 4 Å, or by 0.8 Å less once it's over the whole slab and pulled by under 0.2 eV/Å. One that does neither in 1.6 ps or 700 steps, or that nears the slab's next image, counts as not leaving. One that is clear counts as leaving if it has energy to spare. That is its kinetic energy along the normal, less the binding that remains and the numerical drift of the total energy, of which a hot molecule, or one with atoms that weren't kicked, is charged only its rise's share. The binding comes from the slab and the fragment calculated apart, each neutral and as it stands. Kicks are tried until one that takes it off and one that doesn't lie within 6%. That assumes that a stronger kick never does less, which can fail where the atom runs into others or can take them with it. Where that seemed likely, a weaker kick was tried too.", "limits": "This is one site and one direction, and counts only the first flight. What leaves is taken to be neutral, and the electrons stay in their lowest state that was found. Their total spin is free to change, which a real flight may be too quick for, and would then cost more. There are no vibrations, which would spread the threshold, and no spin–orbit coupling, which would lower it for a heavy open-shell atom. It isn't the ion energy at which sputtering begins, since an ion passes on only part of its energy, and that has to be turned outwards.", "check_against_measurements": "Three thresholds in r²SCAN were checked against electron-beam damage. A threshold's largest part is the energy to free an atom, which was checked by 24 elements' cohesive energies, without zero-point or spin–orbit terms. In r²SCAN those are a mean of 0.36 eV (6%) off, and the differences between elements 0.51 eV (25%), of which 94% have the right sign. The three thresholds meet the marks that were set beforehand, and those differences miss theirs, of 20%. Neither check has a surface of this sort, so it's unchecked.", "slab": "Hf₃₂ClH₂₅N₈O₆₄, over 106 Å². The slab was cut from the bulk crystal, with 4 trilayers, of which the lowest is held. NH₃ was split on it, at places that were sought with the learned potential PET-MAD and ranked in r²SCAN+rVV10. Its back has the same ending, which is held too. The modified layer is the lowest, in r²SCAN+rVV10 in our DFT code, of those that learned potentials proposed after 4,926 trial structures. A plasma leaves a layer that is less ordered, and often thicker. A search found a rearranged form of the unmodified surface that r²SCAN+rVV10 puts 0.52 eV a cell lower, which wasn't used. Its lattice is r²SCAN+rVV10's, from our DFT code. Its free atoms were relaxed in r²SCAN in VASP, to a largest force of 0.04 eV/Å.", "threshold_in_r²SCAN": {"eV": 6.05, "between_eV": [5.785, 6.103], "found": "where the spare energy vanishes, by interpolation", "the_Cl_leaves_just_above_it_as": "Cl", "ratio_to_the_frozen_removal_energy": 1.09}, "doubts": ["Some of these results are doubtful; see the notes after them."], "the_kicked_atoms": {"about": "In r²SCAN, before the kick. Bonds are judged by distance, up to 1.25 times the covalent radii's sum, but none is counted between a compound's cations, and only one for an H on a non-metal. Bader's charges scatter by about 0.1 e between like atoms.", "kicked_mass_Da": 35.5, "depth_of_the_Cl_under_the_highest_atom_Å": 0.25, "bonds_to_the_rest_Å": {"Cl–Hf": [2.58]}, "Bader_charges_e": {"the_kicked_Cl": -0.75, "mean_of_the_atoms_that_hold_it": {"Hf": 2.6}}, "the_slab's_gap_on_these_k_points_eV": 4.28}, "frozen_removal_energy": {"about": "The energy to take the kicked atoms far away with every atom frozen, theirs and the slab's, as single points on the r²SCAN structure. The slab and the free atoms are each neutral, and each the lowest that a few starting spins led to. The other methods start from r²SCAN's electronic states, and only rVV10 has long-range dispersion. Nothing relaxes, so it's more than a desorption energy.", "eV": {"r²SCAN": 5.56, "r²SCAN+rVV10": 5.67, "PBEsol": 5.64, "RPBE": 5.07, "HSE06": 5.47}, "the_methods": "agree that it costs energy", "spread_eV": 0.6, "spread_%_of_r²SCAN's": 10.8, "moments_in_r²SCAN_μB": {"free Cl": 1, "the slab that is left": 1.0}}, "trials_in_r²SCAN": [{"kick_eV": 5.785, "outcome": "Cl comes clear, but would fall back", "after_fs": 61, "steps_calculated": 41, "highest_rise_Å": 2.91, "kinetic_energy_along_the_normal_eV": 2.96, "binding_that_remains_eV": 3.15, "spare_eV": -0.26, "drift_of_the_total_energy_%_of_the_kick": 1.3}, {"kick_eV": 6.103, "outcome": "Cl leaves", "after_fs": 60, "steps_calculated": 40, "highest_rise_Å": 2.95, "kinetic_energy_along_the_normal_eV": 3.26, "binding_that_remains_eV": 3.12, "spare_eV": 0.06, "drift_of_the_total_energy_%_of_the_kick": 1.3}, {"kick_eV": 6.439, "outcome": "Cl leaves", "after_fs": 57, "steps_calculated": 38, "highest_rise_Å": 2.91, "kinetic_energy_along_the_normal_eV": 3.61, "binding_that_remains_eV": 3.13, "spare_eV": 0.4, "drift_of_the_total_energy_%_of_the_kick": 1.1}, {"kick_eV": 8.083, "outcome": "Cl leaves", "after_fs": 48, "steps_calculated": 33, "highest_rise_Å": 2.87, "kinetic_energy_along_the_normal_eV": 5.28, "binding_that_remains_eV": 3.14, "spare_eV": 2.06, "drift_of_the_total_energy_%_of_the_kick": 1.0}], "the_slowest_flight_that_left": {"about": "In r²SCAN, after the kick of 6.103 eV. The rise, the kinetic energy and the pull are along the normal, for the centre of mass of the kicked atoms with any ligands that hung on them, less any that have broken away. Their moment is that within the PAW spheres, which hold only part of it.", "columns": ["fs", "rise_Å", "kinetic_energy_eV", "the_cell's_potential_energy_eV", "pull_back_eV_per_Å", "moment_μB"], "rows": [[8.8, 0.5, 5.69, 0.41, 1.28, 0.0], [19.3, 1.07, 4.95, 1.11, 1.25, 0.0], [28.3, 1.52, 4.42, 1.61, 1.04, 0.0], [38.8, 2.02, 3.95, 2.07, 0.86, 0.0], [50.8, 2.56, 3.52, 2.48, 0.72, 0.0]], "hardest_pull_eV_per_Å": 1.35, "at_a_rise_of_Å": 0.75, "as_Cl_comes_clear": {"angle_from_the_normal_deg": 5, "kinetic_energy_of_its_sideways_motion_eV": 0.03, "kinetic_energy_of_the_slab_eV": 0.16, "largest_move_of_an_atom_of_the_slab_Å": 0.28}}, "least_energy_of_a_particle_that_could_give_the_kick": {"about": "By the kinematics of one elastic head-on collision, from the r²SCAN threshold. They hold only for one direct hit from behind the atom, as by an electron that has crossed a thin foil, and aren't thresholds for a plasma's ions.", "an_ion_eV": {"He": 16.6, "Ne": 6.54, "Ar": 6.07, "Kr": 7.24, "Xe": 9.03}, "an_electron_keV": 89.8}, "tests_of_the_method": {"The frozen removal energy in r²SCAN on a shifted 2×2 mesh": {"eV": 5.59, "difference_eV": 0.04, "difference_%": 0.6}}, "structure": {"about": "In Å, with atoms counted from 0.", "cell": [[10.179, 0.0, 0.0], [0.0, 10.368, 0.0], [0.0, 0.0, 27.0]], "symbols": ["H", "H", "H", "H", "H", "H", "H", "H", "N", "N", "N", "N", "O", "O", "O", "O", "H", "H", "H", "H", "O", "O", "O", "O", "Hf", "Hf", "Hf", "Hf", "Hf", "Hf", "Hf", "Hf", "O", "O", "O", "O", "O", "O", "O", "O", "O", "O", "O", "O", "Hf", "Hf", "Hf", "Hf", "O", "O", "O", "O", "O", "O", "O", "O", "Hf", "Hf", "Hf", "Hf", "O", "O", "O", "O", "O", "O", "O", "O", "Hf", "Hf", "Hf", "Hf", "O", "O", "O", "O", "N", "N", "H", "H", "H", "H", "H", "Cl", "H", "O", "O", "O", "O", "Hf", "Hf", "Hf", "Hf", "O", "O", "O", "O", "O", "O", "O", "O", "Hf", "Hf", "Hf", "Hf", "O", "O", "O", "O", "O", "O", "O", "O", "Hf", "Hf", "Hf", "Hf", "O", "O", "O", "O", "N", "N", "H", "H", "H", "H", "H", "H", "H"], "positions": [[9.374, 1.047, 2.0], [4.287, 6.232, 2.0], [9.374, 6.232, 2.001], [4.284, 1.05, 2.001], [3.101, 7.232, 2.486], [8.188, 2.046, 2.488], [8.187, 7.23, 2.488], [3.098, 2.048, 2.49], [3.769, 6.544, 2.813], [8.857, 1.359, 2.814], [8.856, 6.543, 2.814], [3.767, 1.36, 2.815], [9.518, 9.146, 3.258], [4.428, 9.146, 3.258], [4.429, 3.962, 3.258], [9.518, 3.962, 3.258], [0.519, 5.203, 3.366], [5.608, 0.019, 3.366], [0.518, 0.019, 3.366], [5.607, 5.203, 3.37], [1.146, 5.924, 3.638], [1.145, 0.739, 3.639], [6.234, 0.739, 3.64], [6.234, 5.924, 3.642], [2.993, 4.974, 4.156], [8.082, 4.974, 4.157], [8.082, 10.158, 4.157], [2.992, 10.158, 4.157], [10.161, 2.412, 4.382], [5.071, 7.597, 4.382], [5.071, 2.412, 4.382], [10.16, 7.596, 4.382], [1.775, 3.385, 4.637], [1.775, 8.568, 4.637], [6.864, 8.569, 4.637], [6.864, 3.384, 4.637], [3.574, 6.424, 5.47], [8.664, 1.239, 5.47], [8.663, 6.423, 5.471], [3.574, 1.24, 5.471], [4.028, 9.077, 5.777], [9.122, 9.082, 5.785], [5.873, 1.689, 6.308], [0.791, 1.679, 6.307], [7.545, 2.772, 6.648], [2.446, 7.972, 6.652], [4.71, 5.403, 7.089], [9.798, 0.233, 7.115], [6.424, 4.303, 7.349], [1.294, 4.287, 7.369], [3.142, 6.525, 8.018], [8.225, 1.35, 8.045], [8.732, 9.048, 8.378], [3.598, 3.838, 8.306], [0.359, 0.92, 8.982], [5.45, 0.862, 8.958], [2.056, 4.968, 9.245], [7.152, 10.129, 9.26], [4.238, 2.337, 9.664], [9.426, 7.607, 9.737], [5.949, 3.454, 9.955], [0.845, 3.542, 10.059], [2.73, 6.451, 10.569], [7.858, 6.422, 10.597], [8.283, 9.112, 11.025], [3.202, 3.917, 10.858], [5.026, 6.856, 11.59], [10.132, 1.732, 11.658], [6.587, 2.808, 11.894], [1.695, 2.763, 11.879], [8.815, 0.35, 12.264], [4.119, 0.014, 12.471], [5.654, 4.327, 12.697], [0.431, 9.553, 12.705], [2.439, 6.34, 13.081], [7.747, 1.768, 13.154], [8.206, 9.642, 14.243], [2.977, 3.701, 13.504], [7.255, 9.953, 14.461], [8.21, 8.614, 14.185], [3.701, 3.08, 13.873], [1.085, 10.234, 12.995], [8.814, -0.456, 15.014], [4.712, 1.03, 14.768], [2.445, -1.072, 14.432], [4.033, 14.263, 5.765], [9.116, 14.267, 5.786], [5.877, 6.873, 6.308], [0.785, 6.867, 6.304], [7.55, 7.956, 6.651], [2.456, 13.151, 6.643], [4.712, 10.583, 7.094], [9.781, 5.423, 7.108], [6.434, 9.494, 7.338], [1.307, 9.477, 7.393], [3.141, 11.698, 8.03], [8.222, 6.532, 8.043], [8.707, 14.232, 8.384], [3.604, 9.043, 8.347], [0.377, 6.118, 8.956], [5.441, 6.052, 8.961], [2.062, 10.161, 9.31], [7.136, 15.314, 9.266], [4.261, 7.562, 9.671], [9.361, 12.769, 9.733], [6.004, 8.611, 9.92], [0.933, 8.683, 10.07], [2.638, 11.696, 10.59], [7.808, 11.604, 10.605], [8.23, 14.301, 11.052], [3.284, 9.119, 10.994], [4.972, 12.019, 11.58], [10.176, 6.906, 11.657], [6.702, 7.897, 11.823], [1.761, 7.909, 11.988], [8.875, 5.514, 12.256], [3.888, 5.273, 12.213], [5.819, 9.44, 12.656], [0.503, 14.79, 12.699], [2.253, 11.488, 13.129], [7.77, 6.888, 13.175], [8.288, 14.748, 14.207], [2.947, 8.902, 13.641], [7.328, 15.014, 14.429], [8.313, 13.719, 14.122], [1.173, 15.482, 12.961], [8.883, 4.657, 14.986], [2.479, 4.074, 14.308], [3.511, 8.151, 14.036], [2.509, 11.724, 14.037]], "held_atoms": [0, 1, 2, 3, 4, 5, 6, 7, 8, 9, 10, 11, 12, 13, 14, 15, 16, 17, 18, 19, 20, 21, 22, 23, 24, 25, 26, 27, 28, 29, 30, 31, 32, 33, 34, 35, 36, 37, 38, 39], "kicked_atoms": [83], "direction_of_the_kick": [0, 0, 1], "moves_of_over_0.2_Å_by_the_end_of_the_trial_at_6.103_eV": {"Cl 83": [-0.13, -0.05, 2.95], "O 119": [0.24, 0.05, 0.15]}}, "notes_on_the_results": {"doubts": ["At 6.103 eV, Cl came clear with no moment, though it has an odd number of electrons when neutral. So it's probably an ion there, and the binding that remains, 3.12 eV (51% of the kick), includes the cost of making it neutral. As an ion, it may leave after a weaker kick."]}, "run_times": ["r²SCAN relaxation in VASP (130 atoms): 558 s on 32 vCPUs (AMD EPYC).", "single point in VASP (r²SCAN), 8 runs (129 to 130 atoms): 77 to 645 s each on 32 vCPUs (AMD EPYC, Intel Xeon).", "single points of a free atom or molecule in VASP, in several spin states (r²SCAN) (1 atoms): 31 s on 16 vCPUs (AMD EPYC).", "a leg of a r²SCAN trajectory in VASP, 4 runs (130 atoms): 1,513 to 3,082 s each on 32 vCPUs (AMD EPYC).", "single points in VASP (r²SCAN, r²SCAN+rVV10, PBEsol, RPBE), 2 runs (129 to 130 atoms): 181 to 453 s each on 32 vCPUs (AMD EPYC).", "single points of a free atom or molecule in VASP, in several spin states (r²SCAN, r²SCAN+rVV10, PBEsol, RPBE) (1 atoms): 41 s on 16 vCPUs (AMD EPYC).", "r²SCAN single point in VASP, with Bader's charges by critic2 (130 atoms): 231 s on 32 vCPUs (Intel Xeon).", "single points in VASP (r²SCAN, HSE06), 2 runs (129 to 130 atoms): 643 to 1,756 s each on 32 vCPUs (AMD EPYC, Intel Xeon).", "single points of a free atom or molecule in VASP, in several spin states (r²SCAN, HSE06) (1 atoms): 42 s on 16 vCPUs (Intel Xeon)."]}